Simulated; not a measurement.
{"film": "amorphous In–Hf–Zn oxide (In:Hf:Zn = 3:1:2)", "defect": "a proton", "series": "Protons in whole cells of amorphous oxides, from film to film", "method": "Plane-wave PAW DFT in our DFT code, at the one k-point (¼, ¼, ¼) and at the film's own fixed lattice. r²SCAN found the structures, with the middle of a smooth cutoff at 330 eV in the searches and then at 540 eV. HSE06, DD-PBE0 and HISS are single points at those structures, at 510 eV. DD-PBE0 has 1/ε∞ = 0.251 of exact exchange, by the film's calculated ε∞, and HISS is a double range-separated hybrid. An even number of electrons was relaxed without spin, and then tested for a lower magnetic state in r²SCAN, but not in the hybrids. \"HSE06, relaxed\" has each structure converged again in HSE06. The search alone was at the k-point (½, ½, ½). A site is named by the metals about its O in the perfect film. The proton was relaxed from three starts on every O, and from more on the lower ones, with no anneal of the film. The hydride was relaxed in holes throughout the cell, and again about the lowest. A minimum or a hop wasn't kept if its atoms that move over 0.5 Å are 20 or more, and form a chain across the cell, and so join their own images. A glass can relax for good when it's disturbed. So at low or limiting minima the defect was undone and the film relaxed, and any gain of over 0.05 eV was added back there, and at each minimum that is nearer to that film than to the first. That test can miss a gain, so a low site may still owe some of its depth to one. It can also find a gain that a form hadn't taken, which puts that form too high. H⁻ was also searched at a few single sites of the same cell, at (¼, ¼, ¼) and with its hops. The lowest of those forms count too where, after tests for a chain and for a gain, they lie clearly under the others in r²SCAN or in a hybrid's single point. At −1, H was also searched throughout the cell as a hydroxyl beside two electrons that metals trap, mostly by drawing two metals together as the O between them made way, or by making room for a lone pair on any Sn, Sb or Ge. That search was at (¼, ¼, ¼), and passed over any form whose undoing left the glass itself lower. Each such form has its own correction for images. It had no hops, so how fast it arises is unknown. Hops between those minima were then tried in rounds, the likeliest to carry the flow first, by nudged elastic bands or from guessed saddles, and each saddle was converged and relaxed down both sides. It gets the lesser of their gains, and lies no lower than either. A converged elastic band also joins its own ends, at its top, and a low one that failed to was run longer, with twice the images. A band can step over a narrow saddle or a gain, or pass through a minimum or a hop that spans the cell, and so may join its ends too low. The search paired only minima whose O lie within 3.5 Å in the perfect film, and tried at most two hops between two O. But the film can shift two O together, so a last stage also allowed pairs whose O lie further apart, and any hop that was guessed to be low. It tried those that were likely to lower the way across, in up to six rounds. The long-range barrier is the top of the lowest way that was found from a site to its own periodic image, over the cell's lowest site, without the zero-point energy. The diffusivity D is that of one defect in equilibrium on the whole periodic network, as the mean of three axes. The search aims at the lowest way in any direction, so D is often that of one channel, which repeats from cell to cell. Rates are from harmonic transition-state theory with quantum modes and no thermal expansion, times Skodje and Truhlar's tunnelling factor for a parabolic barrier. A prefactor is one saddle's rate divided by exp(−barrier/kT), so it includes the zero-point energy, which the barrier leaves out. Every method's rate has r²SCAN's prefactor, in which any other mode within 15 cm⁻¹ of zero counts as 15. The modes are the whole cell's, at the search's settings. A site's share of the time includes its vibrations' free energy, and a rate from the lowest site counts only for that site's share. Only the sites and saddles that matter most were converged at 540 eV, and have their own hybrids and modes. The rest keep the search's energies, moved as those moved on average, though a hybrid can reorder them by a few tenths of an eV. A step's free energy is never taken as lower than that of either end. Where unconverged minima more than halved D in that way, the weightiest were converged too. A missed hop would make D too low, and a missed deeper site too high. A real film also has rarer and deeper sites than one cell, and other defects that trap, so fewer defects should move more slowly there. A formation energy has the Fermi level at the same method's conduction edge, with the atoms at rest, counts O from ½O₂ and H from ½H₂, and has Kumagai and Oba's correction for a charge's images, as the mean over the cell's converged structures at that charge. The level is the Fermi level at which the lowest forms that were found at the two charges tie, wherever they lie in the cell. It's counted from that edge, so one in the gap is negative. D at the edge is for the Fermi level at the conduction edge, if the proton freely becomes the cell's lowest hydride or, where that was searched, its lowest hydroxyl beside two trapped electrons, which are assumed not to move. It counts H's own three modes in each. A hydride can in fact hop, which may raise it by several decades where the (+1/−1) level is in the gap, while a lower form at −1 would lower it. A metal counts as bonded to O and to H within 2.65 and 2.45 Å for In, 2.75 and 2.45 Å for Hf and 2.5 and 2.25 Å for Zn. A bond to O is broken or made if it passes that by 0.15 Å on both sides. Each quantity is over those cells that have it.", "film's_making": "The film is modelled by 6 cubic and periodic cells of 145 atoms, with no surface and no hydrogen of their own. They're fully oxidised (In at +3, Hf at +4, Zn at +2), so no cation dopes them, and they have no carriers. A learned potential cooled each from a melt, at 30 K/ps from 1,900 to 700 K, at no pressure. Its cations began mixed at random, and cells so small can't show whether they would separate. 1 more of this film's cells was dropped for beginning to crystallise. r²SCAN relaxed the cells to zero pressure, though a cube keeps a shear stress, mostly of 1 to 2 GPa, and aged them: it put a vacancy (neutral, and +2) or a proton at each O, or a hydride beside each metal atom, relaxed, undid that and relaxed again, and kept forms that were over 0.04 eV lower with no O–O or metal–metal bond. A wider search can still find lower ones. A sputtered or ALD film isn't made so, and its structure may differ.", "known_errors": {"sites": "The following tests are of the same methods in amorphous In–Ga–Zn oxides, and not in this film. In six cells of different compositions, r²SCAN's search for the proton went on with more starts at every O and about 70% more hops, which lowered the lowest site in one, by 0.06 eV. An anneal by a learned potential, of 32 ps at up to 900 K, then led to a deeper site in two, by 0.12 and 0.18 eV (9 and 15% of the long-range barrier), or in all six, by up to 0.5, if changes that span the cell count. None of those cells was of lowered density. Some of a site's depth in a hybrid may be a gain of the film's that r²SCAN lacks. The remaining tests were of defects at single sites in such films. Forms in five compositions were relaxed again in cells eight times as large, in r²SCAN at the lower cutoff and with no new search. Some bare vacancies then gave their electrons to the band, and fell by 0.4 to 1.5 eV (30% of r²SCAN's gap or more), so the small cell can hold forms that a film wouldn't. They were all three neutral ones whose filled level lay within 0.3 eV of the conduction edge, three of 13 from there to 0.7, and seven of nine at +1 within 0.6, but none of 13 deeper forms. With electrons kept at the defect, 39 levels moved by 0.05 eV (root mean square; 4% of that gap), and 81 formation energies by 0.06, but 20 others, in which more than five atoms move over 0.5 Å, by 0.18 (15%). At the same structures, 16 r²SCAN levels differed in VASP by 0.04 eV, and 40 formation energies by 0.07 (root mean squares; 3 and 5% of the gap). From each method's conduction edge, 29 levels lay on average 0.57 eV higher in r²SCAN than in the RPA with G₀W₀'s edge, and 0.40 higher in HSE06 (19 and 14% of G₀W₀'s gap). DD-PBE0's and HISS's differed from the RPA's by 2 and 5% of it (root mean squares), though their gaps are 17% wider. Those tests were made before the hydroxyl was searched at −1. With about twice the starts its energy stayed within 0.05 eV at 17 of 24 sites, fell at six, by up to 0.3 eV (about 25% of r²SCAN's gap), and rose at one, by 0.4. A site then also starts from the whole cell's other minima, which lowered about one in eight, by a median of 0.3 eV and up to 1.2. Others may be missed by as much. In cells eight times as large, 20 forms with two electrons trapped beside one H were relaxed again too. Five of the nine whose filled level lay over r²SCAN's conduction edge or within 0.3 eV of it gave them to the band, but none of 11 deeper ones. With their electrons kept, their levels moved by 0.05 eV (root mean square; 3% of r²SCAN's gap). With the hydroxyl, 13 r²SCAN levels differed in VASP by 0.02 eV (2% of the gap), and 11 lay on average 0.57 eV over the RPA's, HSE06's 0.36 over, DD-PBE0's 0.04 under and HISS's 0.06 over (19, 12, 1 and 2% of G₀W₀'s gap). The correction for images puts its whole charge at the H, which by a model of two point charges lowers its level by about 0.02 eV.", "diffusion": "The following tests are of the same methods in amorphous In–Ga–Zn oxides, and not in this film. In six cells of different compositions, r²SCAN's search went on with more starts at every O and about 70% more hops, but within its limits on which minima it pairs. That moved the barrier by at most 0.04 eV (3%), and D at 300 °C by at most 0.4 of a decade. An anneal by a learned potential, of 32 ps at up to 900 K, then led to a deeper site in two, by 0.12 and 0.18 eV (9 and 15% of the barrier, and about a decade in D), or in all six, by up to 0.5, if changes that span the cell count. In 14 cells the lowest site and the two weightiest saddles were converged again in a cell eight times as large, in r²SCAN at the lower cutoff and with no new search. The heights of 27 saddles moved by 0.12 eV (root mean square; 9% of the mean barrier), and by up to 0.3, while 1 didn't converge. None of those cells was of lowered density. Some of a site's depth in a hybrid may be a gain of the film's that r²SCAN lacks. The remaining tests were of single hops in such films. At the full cutoff and with opposite finite differences, 12 hops' r²SCAN prefactors moved by 0.08 of a decade (root mean square; 20%), but the harmonic approximation itself wasn't tested. At the same structures, 31 r²SCAN barriers differed in VASP by 0.05 eV (root mean square; 6%). Against the RPA at the same structures, 36 barriers of defects with H were on average 12% lower in r²SCAN, and 7 to 8% in HSE06 and DD-PBE0, while HISS's scattered by 12%. For 24 of bare vacancies, the root mean square difference was 5% in HSE06 and DD-PBE0, 10% in r²SCAN and 14% in HISS."}, "lab_check": {"sites": "Nothing that this method gives for defects in this film has been checked against measurements. Against six measured amorphous oxides with Sn or Mg, HSE06's gaps were on average 31% too narrow, and HISS's and DD-PBE0's 12 and 15% off (root mean squares). What follows is of the same method in oxides of In, Ga and Zn alone. We found no measured thermodynamic level or formation energy of this defect in an amorphous film, so those and their trends with composition are unchecked. r²SCAN and HSE06 make H a shallow donor in crystalline ZnO, In₂O₃ and β-Ga₂O₃, as H or muonium is observed to be, while DD-PBE0 and HISS put its (+1/−1) level 0.3 eV under β-Ga₂O₃'s conduction edge. In dense amorphous InGaZnO₄ each method makes the lowest H⁺ stabler than the lowest H⁻ up to the conduction edge, in all eight cells, and in HSE06 no neutral atom was stable at any of 58 sites, as measured carriers and muons imply. A hydroxyl beside two trapped electrons, which was searched after that check, is stabler than the cell's lowest H⁺ at the edge in one of them in DD-PBE0 and HISS, and in none in r²SCAN or HSE06. With no bar set, H⁻'s filled level there (at the 50 or so sites where it stood out from the valence band) was on average 27% shallower in HSE06 than a measured state that grows with H but may be OH's, and 3 to 6% deeper in HISS and DD-PBE0. Five of hydrogen's harmonic wavenumbers in crystalline ZnO and In₂O₃ were 5.3% from measured ones in r²SCAN (root mean square, with the stretches' anharmonicity taken out), which just misses our bar of 5%. HSE06's gap of amorphous InGaZnO₄ is 21% under measured ones, and DD-PBE0's and HISS's are 8 to 9% over.", "diffusion": "Nothing that this method gives for defects in this film has been checked against measurements. Against six measured amorphous oxides with Sn or Mg, HSE06's gaps were on average 31% too narrow, and HISS's and DD-PBE0's 12 and 15% off (root mean squares). What follows is of the same method in oxides of In, Ga and Zn alone. For H⁺ in crystalline In₂O₃, HSE06's diffusivity at 450 °C was 6 times the measured one, within our bar of 30 times, but its activation energy was 44% (0.21 eV) too high, which misses our bar of 25%. In amorphous InGaZnO₄, HSE06's diffusivity (a geometric mean of eight cells) was off from four measured ones by a factor of 12 (from the logarithms' root mean square), within the bar of 30, being about 12 times too low at 100 °C and 19 times too high at 400. Its activation energy was 54% (0.44 eV) over the slope through those four, which misses the bar of 25%, and the other methods' were 46 to 68% over. The search was widened after the first comparison, in which HSE06 had a factor of 14 and 61%. The four are from one study, by way of a later paper's figure, of films rich in H whose ratio we took to be 1:1:1, and don't lie on one line: deuterium's slope up to 200 °C is 0.89 eV, and H's from 300 °C is 1.29. In crystalline ZnO, where we set no bar as measured slopes disagree, HSE06's diffusivity at 300 °C was about 85 times two measured ones, which traps may lower. Models of films' anneals and transistors' drift that were built on like calculations have missed their tests against measurements."}, "density_g/cm³": 7.16, "cells": 6, "the level (+1/−1) between a cell's lowest forms, with H⁻ alone at −1, from the conduction edge, in eV": {"cells": 6, "mean": {"r²SCAN": 0.77, "HSE06": 0.61, "DD-PBE0": 0.28, "HISS": 0.24, "HSE06, relaxed": 0.57}, "standard_deviation": {"r²SCAN": 0.13, "HSE06": 0.13, "DD-PBE0": 0.14, "HISS": 0.16, "HSE06, relaxed": 0.13}, "least": {"r²SCAN": 0.63, "HSE06": 0.46, "DD-PBE0": 0.13, "HISS": 0.02, "HSE06, relaxed": 0.42}, "most": {"r²SCAN": 0.98, "HSE06": 0.81, "DD-PBE0": 0.48, "HISS": 0.44, "HSE06, relaxed": 0.77}}, "the level (+1/−1) between a cell's lowest forms, with the lower of H⁻ and a hydroxyl beside two trapped electrons, from the conduction edge, in eV": {"cells": 6, "mean": {"r²SCAN": 0.5, "HSE06": 0.3, "DD-PBE0": -0.02, "HISS": 0.0, "HSE06, relaxed": 0.26}, "standard_deviation": {"r²SCAN": 0.21, "HSE06": 0.21, "DD-PBE0": 0.21, "HISS": 0.25, "HSE06, relaxed": 0.2}, "least": {"r²SCAN": 0.3, "HSE06": 0.07, "DD-PBE0": -0.26, "HISS": -0.34, "HSE06, relaxed": 0.03}, "most": {"r²SCAN": 0.83, "HSE06": 0.65, "DD-PBE0": 0.34, "HISS": 0.39, "HSE06, relaxed": 0.58}, "note": "In 1 of those cells it rests on a trap that is shallow in r²SCAN, and half or more of such forms ionised in a larger cell of an In–Ga–Zn oxide."}, "a cell's lowest formation energy at charge +1, with the Fermi level at the conduction edge, in eV": {"cells": 6, "mean": {"r²SCAN": -1.02, "HSE06": -0.88, "DD-PBE0": -0.56, "HISS": -0.6, "HSE06, relaxed": -0.84}, "standard_deviation": {"r²SCAN": 0.19, "HSE06": 0.19, "DD-PBE0": 0.19, "HISS": 0.19, "HSE06, relaxed": 0.2}, "least": {"r²SCAN": -1.39, "HSE06": -1.24, "DD-PBE0": -0.93, "HISS": -0.96, "HSE06, relaxed": -1.21}, "most": {"r²SCAN": -0.89, "HSE06": -0.73, "DD-PBE0": -0.41, "HISS": -0.48, "HSE06, relaxed": -0.69}}, "a cell's lowest formation energy at charge −1 as H⁻, with the Fermi level at the conduction edge, in eV": {"cells": 6, "mean": {"r²SCAN": 0.51, "HSE06": 0.33, "DD-PBE0": 0.0, "HISS": -0.11, "HSE06, relaxed": 0.3}, "standard_deviation": {"r²SCAN": 0.2, "HSE06": 0.22, "DD-PBE0": 0.22, "HISS": 0.28, "HSE06, relaxed": 0.21}, "least": {"r²SCAN": 0.31, "HSE06": 0.1, "DD-PBE0": -0.23, "HISS": -0.44, "HSE06, relaxed": 0.08}, "most": {"r²SCAN": 0.8, "HSE06": 0.65, "DD-PBE0": 0.32, "HISS": 0.25, "HSE06, relaxed": 0.6}}, "the long-range barrier at charge +1, in eV": {"cells": 6, "mean": {"r²SCAN": 1.31, "HSE06": 1.31, "DD-PBE0": 1.31, "HISS": 1.37, "HSE06, relaxed": 1.3}, "standard_deviation": {"r²SCAN": 0.2, "HSE06": 0.2, "DD-PBE0": 0.2, "HISS": 0.21, "HSE06, relaxed": 0.2}, "least": {"r²SCAN": 1.15, "HSE06": 1.16, "DD-PBE0": 1.16, "HISS": 1.15, "HSE06, relaxed": 1.14}, "most": {"r²SCAN": 1.69, "HSE06": 1.7, "DD-PBE0": 1.7, "HISS": 1.76, "HSE06, relaxed": 1.7}}, "D's activation energy from 100 to 400 °C, in eV": {"cells": 6, "mean": {"r²SCAN": 1.25, "HSE06": 1.27, "DD-PBE0": 1.27, "HISS": 1.31, "HSE06, relaxed": 1.26}, "standard_deviation": {"r²SCAN": 0.21, "HSE06": 0.2, "DD-PBE0": 0.2, "HISS": 0.22, "HSE06, relaxed": 0.2}, "least": {"r²SCAN": 1.06, "HSE06": 1.11, "DD-PBE0": 1.12, "HISS": 1.06, "HSE06, relaxed": 1.13}, "most": {"r²SCAN": 1.65, "HSE06": 1.66, "DD-PBE0": 1.67, "HISS": 1.72, "HSE06, relaxed": 1.67}}, "the formation energy at charge +1 at the top of the lowest way of hops across a cell, with the Fermi level at the conduction edge, in eV": {"cells": 6, "mean": {"r²SCAN": 0.29, "HSE06": 0.43, "DD-PBE0": 0.75, "HISS": 0.77, "HSE06, relaxed": 0.46}, "standard_deviation": {"r²SCAN": 0.08, "HSE06": 0.08, "DD-PBE0": 0.08, "HISS": 0.06, "HSE06, relaxed": 0.08}, "least": {"r²SCAN": 0.17, "HSE06": 0.34, "DD-PBE0": 0.65, "HISS": 0.68, "HSE06, relaxed": 0.35}, "most": {"r²SCAN": 0.4, "HSE06": 0.55, "DD-PBE0": 0.87, "HISS": 0.84, "HSE06, relaxed": 0.58}}, "log10 of D, in cm²/s, at 100 °C": {"cells": 6, "mean": {"r²SCAN": -18.6, "HSE06": -18.7, "DD-PBE0": -18.8, "HISS": -19.2, "HSE06, relaxed": -18.6}, "standard_deviation": {"r²SCAN": 2.6, "HSE06": 2.4, "DD-PBE0": 2.4, "HISS": 2.6, "HSE06, relaxed": 2.4}}, "log10 of D, in cm²/s, at 200 °C": {"cells": 6, "mean": {"r²SCAN": -15.0, "HSE06": -15.0, "DD-PBE0": -15.1, "HISS": -15.5, "HSE06, relaxed": -15.0}, "standard_deviation": {"r²SCAN": 2.1, "HSE06": 1.9, "DD-PBE0": 1.9, "HISS": 2.0, "HSE06, relaxed": 1.9}}, "log10 of D, in cm²/s, at 300 °C": {"cells": 6, "mean": {"r²SCAN": -12.7, "HSE06": -12.7, "DD-PBE0": -12.7, "HISS": -13.1, "HSE06, relaxed": -12.7}, "standard_deviation": {"r²SCAN": 1.7, "HSE06": 1.6, "DD-PBE0": 1.6, "HISS": 1.6, "HSE06, relaxed": 1.5}}, "log10 of D, in cm²/s, at 400 °C": {"cells": 6, "mean": {"r²SCAN": -11.1, "HSE06": -11.1, "DD-PBE0": -11.1, "HISS": -11.4, "HSE06, relaxed": -11.0}, "standard_deviation": {"r²SCAN": 1.4, "HSE06": 1.3, "DD-PBE0": 1.3, "HISS": 1.3, "HSE06, relaxed": 1.3}}, "log10 of D at the edge, in cm²/s, at 100 °C": {"cells": 6, "mean": {"r²SCAN": -18.6, "HSE06": -18.7, "DD-PBE0": -21.1, "HISS": -21.5, "HSE06, relaxed": -18.6}, "standard_deviation": {"r²SCAN": 2.6, "HSE06": 2.4, "DD-PBE0": 3.9, "HISS": 4.0, "HSE06, relaxed": 2.4}}, "log10 of D at the edge, in cm²/s, at 200 °C": {"cells": 6, "mean": {"r²SCAN": -15.0, "HSE06": -15.0, "DD-PBE0": -16.9, "HISS": -17.2, "HSE06, relaxed": -15.0}, "standard_deviation": {"r²SCAN": 2.1, "HSE06": 1.9, "DD-PBE0": 3.0, "HISS": 3.1, "HSE06, relaxed": 1.9}}, "log10 of D at the edge, in cm²/s, at 300 °C": {"cells": 6, "mean": {"r²SCAN": -12.7, "HSE06": -12.7, "DD-PBE0": -14.2, "HISS": -14.4, "HSE06, relaxed": -12.7}, "standard_deviation": {"r²SCAN": 1.7, "HSE06": 1.6, "DD-PBE0": 2.4, "HISS": 2.5, "HSE06, relaxed": 1.5}}, "log10 of D at the edge, in cm²/s, at 400 °C": {"cells": 6, "mean": {"r²SCAN": -11.1, "HSE06": -11.1, "DD-PBE0": -12.2, "HISS": -12.4, "HSE06, relaxed": -11.0}, "standard_deviation": {"r²SCAN": 1.4, "HSE06": 1.3, "DD-PBE0": 2.0, "HISS": 2.1, "HSE06, relaxed": 1.3}}, "r²SCAN's_energy_at_charge_+1,_over_its_cell's_mean,_by_the_metals_about_the_O_eV": {"In2Zn": "-0.39, with a standard deviation of 0.27 over the 18 of 18 such O that have a value", "In3": "-0.30, with a standard deviation of 0.31 over the 15 of 16 such O that have a value", "InHfZn": "-0.24, with a standard deviation of 0.39 over the 31 of 32 such O that have a value", "InZn3": "-0.16, with a standard deviation of 0.33 over the 17 of 17 such O that have a value", "In2Hf": "-0.12, with a standard deviation of 0.30 over the 38 of 39 such O that have a value", "Hf2Zn": "-0.08, with a standard deviation of 0.46 over the 11 of 11 such O that have a value", "In3Zn": "-0.04, with a standard deviation of 0.33 over the 79 of 80 such O that have a value", "In2Zn2": "0.02, with a standard deviation of 0.35 over the 54 of 54 such O that have a value", "In2HfZn": "0.04, with a standard deviation of 0.30 over the 49 of 49 such O that have a value", "InHfZn2": "0.07, with a standard deviation of 0.32 over the 38 of 40 such O that have a value", "InHf2": "0.10, with a standard deviation of 0.20 over the 15 of 15 such O that have a value", "In4": "0.18, with a standard deviation of 0.40 over the 28 of 28 such O that have a value", "InHf2Zn": "0.19, with a standard deviation of 0.36 over the 14 of 14 such O that have a value", "In3Hf": "0.21, with a standard deviation of 0.33 over the 39 of 39 such O that have a value", "In2Hf2": "0.34, with a standard deviation of 0.53 over the 10 of 11 such O that have a value"}}